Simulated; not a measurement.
{"series": "on several surfaces: GeH₄ dissociates at its bond to H", "what_changes": "the surface", "about": "These values are gathered from the members' own records, and the series may have further members that aren't given here. A pair of members is compared in the methods that have both. The methods disagree on it if two put it in opposite orders, each by more than any stated margin, and it's otherwise too close to tell if one is within that margin. Signs are counted likewise. A percentage is null where the mean size is within the margin. Agreement between methods doesn't show that they're right.", "quantities": [{"quantity": "the largest rise on the whole way from the reactants to the products, any desorption included, in eV", "methods_and_checks": [{"for": ["bare Al(111)", "bare Cu(111)", "bare Ir(111)", "bare Mo(110)", "bare Pt(111)", "bare Rh(111)", "bare Ru(0001)", "bare Ta(110)", "bare W(110)"], "about": "Plane-wave PAW DFT on slabs in the DFT code, with no zero-point terms. A learned potential proposed the structures, r²SCAN+rVV10 converged them, and any other method is a single point on those. This sort of step missed our check against measurements. Against 10 barriers from the gas to the dissociation of H₂, CH₄ and NH₃ on elemental metals, derived from experiments, r²SCAN+rVV10 was off by 0.34 eV on average (55% of their mean size), and too low in 9. Of 24 differences over 0.3 eV between those cases, r²SCAN+rVV10 had the right sign in 24, and was off by 0.26 eV (35%) on average. Most of the references are for a rigid face, where ours relaxes. That of H₂ on Ru is on the way in from the gas, where ours is a later saddle. No precursor was checked. RPBE has no dispersion term, so can put a state that dispersion binds, as it does a large adsorbed molecule, far too high. The methods' agreement is therefore also counted without it."}, {"for": ["bare Co(0001)"], "about": "Plane-wave PAW DFT on slabs in the DFT code, with no zero-point terms. A learned potential proposed the structures, r²SCAN+rVV10 converged them, and any other method is a single point on those. This sort of step missed our check against measurements. Against 10 barriers from the gas to the dissociation of H₂, CH₄ and NH₃ on elemental metals, derived from experiments, r²SCAN+rVV10 was off by 0.34 eV on average (55% of their mean size), and too low in 9. Of 24 differences over 0.3 eV between those cases, r²SCAN+rVV10 had the right sign in 24, and was off by 0.26 eV (35%) on average. Most of the references are for a rigid face, where ours relaxes. That of H₂ on Ru is on the way in from the gas, where ours is a later saddle. No precursor was checked. The methods' agreement is therefore also counted without them."}], "members": [{"member": "bare Al(111)", "r²SCAN+rVV10": 0.67, "rev-vdW-DF2": 0.65, "RPBE": 0.88}, {"member": "bare Co(0001)", "note": "No saddle was found.", "r²SCAN+rVV10": 0.0}, {"member": "bare Cu(111)", "note": "No saddle was found.", "r²SCAN+rVV10": 0.0}, {"member": "bare Ir(111)", "note": "No saddle was found. Its own record lists a doubt.", "r²SCAN+rVV10": 0.0}, {"member": "bare Mo(110)", "note": "No saddle was found. Its own record lists a doubt.", "r²SCAN+rVV10": 0.0}, {"member": "bare Pt(111)", "note": "No saddle was found. Its own record lists a doubt.", "r²SCAN+rVV10": 0.0}, {"member": "bare Rh(111)", "note": "No saddle was found. Its own record lists a doubt.", "r²SCAN+rVV10": 0.0}, {"member": "bare Ru(0001)", "note": "No saddle was found. Its own record lists a doubt.", "r²SCAN+rVV10": 0.0}, {"member": "bare Ta(110)", "note": "No saddle was found. Its own record lists a doubt.", "r²SCAN+rVV10": 0.0}, {"member": "bare W(110)", "note": "No saddle was found. Its own record lists a doubt.", "r²SCAN+rVV10": 0.0}]}, {"quantity": "the adsorption energy, in eV", "methods_and_checks": ["Plane-wave PAW DFT on slabs in the DFT code, with no zero-point terms. A learned potential proposed the structures, r²SCAN+rVV10 converged them, and any other method is a single point on those. This sort of step missed our check against measurements. Against 10 barriers from the gas to the dissociation of H₂, CH₄ and NH₃ on elemental metals, derived from experiments, r²SCAN+rVV10 was off by 0.34 eV on average (55% of their mean size), and too low in 9. Of 24 differences over 0.3 eV between those cases, r²SCAN+rVV10 had the right sign in 24, and was off by 0.26 eV (35%) on average. Most of the references are for a rigid face, where ours relaxes. That of H₂ on Ru is on the way in from the gas, where ours is a later saddle. No precursor was checked. RPBE has no dispersion term, so can put a state that dispersion binds, as it does a large adsorbed molecule, far too high. The methods' agreement is therefore also counted without it."], "members": [{"member": "bare Al(111)", "r²SCAN+rVV10": -0.2, "rev-vdW-DF2": -0.2, "RPBE": 0.08}, {"member": "bare Cu(111)", "r²SCAN+rVV10": -0.4, "rev-vdW-DF2": -0.21, "RPBE": 0.4}], "agreement": {"margin": 0.03, "all methods but RPBE": {"on_each_member's_sign": {"agree": 2, "disagree": 0}, "on_each_pair's_order": {"agree": 0, "disagree": 0, "too_close_to_tell": 1}}, "all methods": {"on_each_member's_sign": {"agree": 0, "disagree": 2}, "on_each_pair's_order": {"agree": 0, "disagree": 1}}, "rev-vdW-DF2 against r²SCAN+rVV10": {"on_each_member's_sign": {"agree": 2, "disagree": 0}, "on_each_pair's_order": {"agree": 0, "disagree": 0, "too_close_to_tell": 1}, "mean_difference": 0.095, "mean_absolute_difference_as_percent_of_the_mean_size": 31.7, "mean_absolute_difference_in_changes_between_members_as_percent_of_their_mean_size": 95.0}, "RPBE against r²SCAN+rVV10": {"on_each_member's_sign": {"agree": 0, "disagree": 2}, "on_each_pair's_order": {"agree": 0, "disagree": 1}, "mean_difference": 0.54, "mean_absolute_difference_as_percent_of_the_mean_size": 180.0, "mean_absolute_difference_in_changes_between_members_as_percent_of_their_mean_size": 260.0}}}, {"quantity": "the reaction energy, in eV", "methods_and_checks": [{"for": ["bare Al(111)", "bare Cu(111)", "bare Ir(111)", "bare Mo(110)", "bare Pt(111)", "bare Rh(111)", "bare Ru(0001)", "bare Ta(110)", "bare W(110)"], "about": "Plane-wave PAW DFT on slabs in the DFT code, with no zero-point terms. A learned potential proposed the structures, r²SCAN+rVV10 converged them, and any other method is a single point on those. This sort of step missed our check against measurements. Against 10 barriers from the gas to the dissociation of H₂, CH₄ and NH₃ on elemental metals, derived from experiments, r²SCAN+rVV10 was off by 0.34 eV on average (55% of their mean size), and too low in 9. Of 24 differences over 0.3 eV between those cases, r²SCAN+rVV10 had the right sign in 24, and was off by 0.26 eV (35%) on average. Most of the references are for a rigid face, where ours relaxes. That of H₂ on Ru is on the way in from the gas, where ours is a later saddle. No precursor was checked. RPBE has no dispersion term, so can put a state that dispersion binds, as it does a large adsorbed molecule, far too high. The methods' agreement is therefore also counted without it."}, {"for": ["bare Co(0001)"], "about": "Plane-wave PAW DFT on slabs in the DFT code, with no zero-point terms. A learned potential proposed the structures, r²SCAN+rVV10 converged them, and any other method is a single point on those. This sort of step missed our check against measurements. Against 10 barriers from the gas to the dissociation of H₂, CH₄ and NH₃ on elemental metals, derived from experiments, r²SCAN+rVV10 was off by 0.34 eV on average (55% of their mean size), and too low in 9. Of 24 differences over 0.3 eV between those cases, r²SCAN+rVV10 had the right sign in 24, and was off by 0.26 eV (35%) on average. Most of the references are for a rigid face, where ours relaxes. That of H₂ on Ru is on the way in from the gas, where ours is a later saddle. No precursor was checked. The methods' agreement is therefore also counted without them."}], "members": [{"member": "bare Al(111)", "r²SCAN+rVV10": -0.1, "rev-vdW-DF2": -0.12, "RPBE": 0.37}, {"member": "bare Co(0001)", "r²SCAN+rVV10": -1.96, "rev-vdW-DF2": -1.82, "RPBE": -1.03}, {"member": "bare Cu(111)", "r²SCAN+rVV10": -1.18, "rev-vdW-DF2": -0.77, "RPBE": -0.07}, {"member": "bare Ir(111)", "note": "Its own record lists a doubt.", "r²SCAN+rVV10": -1.72, "rev-vdW-DF2": -1.47, "RPBE": -0.82}, {"member": "bare Mo(110)", "note": "Other bonds changed too, so its value isn't this step's."}, {"member": "bare Pt(111)", "note": "Its own record lists a doubt.", "r²SCAN+rVV10": -1.92, "rev-vdW-DF2": -1.62, "RPBE": -0.96}, {"member": "bare Rh(111)", "note": "Other bonds changed too, so its value isn't this step's."}, {"member": "bare Ru(0001)", "note": "Other bonds changed too, so its value isn't this step's."}, {"member": "bare Ta(110)", "note": "Other bonds changed too, so its value isn't this step's."}, {"member": "bare W(110)", "note": "Other bonds changed too, so its value isn't this step's."}], "agreement": {"margin": 0.03, "rev-vdW-DF2 against r²SCAN+rVV10": {"on_each_member's_sign": {"agree": 5, "disagree": 0}, "on_each_pair's_order": {"agree": 10, "disagree": 0}, "mean_difference": 0.216, "mean_absolute_difference_as_percent_of_the_mean_size": 16.3, "mean_absolute_difference_in_changes_between_members_as_percent_of_their_mean_size": 22.9}, "RPBE against r²SCAN+rVV10": {"on_each_member's_sign": {"agree": 4, "disagree": 1}, "on_each_pair's_order": {"agree": 10, "disagree": 0}, "mean_difference": 0.874, "mean_absolute_difference_as_percent_of_the_mean_size": 63.5, "mean_absolute_difference_in_changes_between_members_as_percent_of_their_mean_size": 30.0}}}]}